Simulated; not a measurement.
{"formula": "Cs4SrCa3Br12", "space_group": "Im-3m", "property": "electric field gradients and quadrupole couplings", "method": {"name": "r²SCAN+rVV10", "program": "dft", "known_error": "In our tests on 74 crystals, 83 quadrupole couplings of various elements lay typically 10% from the measured ones, and within 25% four times in five, though small ones can be far off."}, "notes": ["The gradients are for atoms at rest. Vzz is the tensor's principal value of largest size. A coupling is the size of eQVzz/h, for the isotope's tabulated quadrupole moment Q (Stone, IAEA, INDC(NDS)-0833, 2021). A site's number counts its element's sites in the structure's order.", "The remaining notes are on the crystal's structure and ground state.", "The gap of a halide in r²SCAN+rVV10 is typically 25 to 35% too narrow, by our tests."], "structure": {"cell": {"a": 11.441}, "sites": [["Cs", "8c", 0.25, 0.25, 0.25], ["Sr", "2a", 0, 0, 0], ["Ca", "6b", 0, 0.5, 0.5], ["Br", "12d", 0.25, 0, 0.5], ["Br", "12e", 0.2559, 0, 0]], "relaxed_in": "r²SCAN+rVV10", "starting_structure": "a calculated one from the Alexandria database"}, "values": {"sites": {"Cs": {"Vzz_1e21_V_per_m2": 0.74, "asymmetry": 0.0, "isotope": "133Cs", "quadrupole_coupling_size_MHz": 0.061, "highest_NQR_line_MHz": 0.013}, "Sr": {"Vzz_1e21_V_per_m2": 0.0}, "Ca": {"Vzz_1e21_V_per_m2": -0.85, "asymmetry": 0.0, "isotope": "43Ca", "quadrupole_coupling_size_MHz": 0.838, "highest_NQR_line_MHz": 0.18}, "Br1": {"Vzz_1e21_V_per_m2": 7.9, "asymmetry": 0.0, "Vzz_axis": "along ⟨100⟩ (towards a neighbouring Ca)", "isotope": "79Br", "quadrupole_coupling_size_MHz": 59.0, "highest_NQR_line_MHz": 29.5}, "Br2": {"Vzz_1e21_V_per_m2": 4.99, "asymmetry": 0.0, "Vzz_axis": "along ⟨100⟩ (along its bonds to Ca and Sr)", "isotope": "79Br", "quadrupole_coupling_size_MHz": 37.2, "highest_NQR_line_MHz": 18.6}}}, "ground_state": {"method": "r²SCAN+rVV10", "program": "dft", "energy_above_hull_meV_per_atom": 15, "magnetic_order": "none"}, "notes_on_the_results": {"notes": ["By Löwdin's projections, Br1's p orbital along the axis of Vzz holds 1.79 electrons, and the two across it 1.86 each on average; Br2's p orbital along the axis of Vzz holds 1.79 electrons, and the two across it 1.84 each on average. These counts move charge from anions to cations, so they compare only between sites with like neighbours, and to about 0.03 electron. In our tests an imbalance of under 0.2 electron followed the gradient poorly."]}, "run_times": {"this_property": ["r²SCAN+rVV10 single point with electric field gradients (20 atoms, 4×4×4 k-mesh): 37 s on 4 vCPUs (Intel Xeon).", "r²SCAN+rVV10 single point (20 atoms, 4×4×4 k-mesh): 50 s on 4 vCPUs (Intel Xeon).", "Together these used 5.8 vCPU-minutes."]}}